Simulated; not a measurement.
{"formula": "Rb2AgHCl6", "space_group": "P2_1/c", "property": "orbital make-up of the electronic states", "method": {"name": "r²SCAN+rVV10, with Löwdin's projections of the states", "program": "our DFT code", "known_error": "In our tests on 61 crystals, our DFT code and VASP agreed within 0.05 eV on a centre and 1 point on a share nine times in ten, but another choice of orbitals often changes a share by 10 to 60% of itself, and typically moves a centre by 0.1 eV, or by 0.3 for an early metal's d and 0.7 for a metal's p."}, "notes": ["Our DFT code projects the states on free atoms' orbitals, made orthogonal by Löwdin's method, and our own script averages over energy, so counts and shares are approximate.", "A shell's centre is the mean energy of the middle 80% of its filled states, over all its element's atoms, and its marks are the means around their 10% and 90% points. Its count includes its share of the bonds, so a formally empty shell has one too.", "Energies are from the valence-band top, and states are counted down to −12 eV, or −17 for Rb 4p and Cl 3p. A shell may have gaps between its marks, so its centre is a mean and needn't be a level. Weight in a distant band can pull a mark far out, and the centre too.", "The shares of the highest filled and the lowest empty state are means over any states that are degenerate with them. Those within 0.3 eV can differ, since a flatter band nearby can outweigh that state.", "The rest of the states lies in shells that aren't named, such as most elements' outer s, or in no orbital, as between the atoms. Most metals' empty p shells aren't projected on, so their neighbours' counts and shares take in part of that weight.", "These states are calculated without spin–orbit coupling, which would split Rb 4p.", "The remaining notes are on the crystal's structure and ground state.", "The gap of a halide in r²SCAN+rVV10 is typically 25 to 35% too narrow, by our tests."], "structure": {"cell": {"a": 6.675, "b": 7.378, "c": 12.393, "beta": 120.77}, "sites": [["Rb", "4e", 0.2637, 0.0783, 0.7397], ["Ag", "2a", 0, 0, 0], ["H", "2d", 0.5, 0, 0.5], ["Cl", "4e", 0.1849, 0.5515, 0.7147], ["Cl", "4e", 0.3172, 0.6251, 0.0087], ["Cl", "4e", 0.3185, 0.1608, 0.0278]], "relaxed_in": "r²SCAN+rVV10", "starting_structure": "a calculated one from the Alexandria database"}, "values": {"filled_shells": {"Rb 4p": {"electrons_per_atom": 6.0, "centre_eV": -8.53, "lower_mark_eV": -8.6, "upper_mark_eV": -8.5}, "Ag 4d": {"electrons_per_atom": 9.3, "centre_eV": -3.91, "lower_mark_eV": -5.1, "upper_mark_eV": -1.5}, "H 1s": {"electrons_per_atom": 0.5, "centre_eV": -4.58, "lower_mark_eV": -4.8, "upper_mark_eV": -4.0}, "Cl 3p": {"electrons_per_atom": 5.5, "centre_eV": -1.3, "lower_mark_eV": -3.8, "upper_mark_eV": -0.2}}, "shares_within_0.3_eV_of_the_valence_band_top_percent": {"Cl 3p": 97, "Ag 4d": 2, "the rest": 1}, "shares_within_0.3_eV_of_the_conduction_band_bottom_percent": {"Cl 3p": 73, "Ag 4d": 24, "the rest": 2}, "shares_of_the_highest_filled_state_percent": {"Cl 3p": 96, "Ag 4d": 3, "the rest": 1}, "shares_of_the_lowest_empty_state_percent": {"Cl 3p": 71, "Ag 4d": 26, "the rest": 3}}, "ground_state": {"method": "r²SCAN+rVV10", "program": "our DFT code", "energy_above_hull_meV_per_atom": 39, "magnetic_order": "none"}, "notes_on_the_results": {"notes": ["The highest energy at which Rb 4p holds most of the states is −8.42 eV, and the next band begins 3.05 eV above that."]}, "run_times": {"this_property": ["Our DFT code, r²SCAN+rVV10 single point with density of states (20 atoms, 48 k-points, 432-point k-mesh for the density of states): 77 s on 16 vCPUs (Intel Xeon)."]}}